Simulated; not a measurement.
{"formula": "BaMg11Au", "space_group": "C2/m", "property": "orbital make-up of the electronic states", "method": {"name": "r²SCAN, with Löwdin's projections of the states", "program": "our DFT code", "known_error": "In our tests on 61 crystals, our DFT code and VASP agreed within 0.05 eV on a centre and 1 point on a share nine times in ten, but another choice of orbitals often changes a share by 10 to 60% of itself, and typically moves a centre by 0.1 eV, or by 0.3 for an early metal's d and 0.7 for a metal's p."}, "notes": ["Our DFT code projects the states on free atoms' orbitals, made orthogonal by Löwdin's method, and our own script averages over energy, so counts and shares are approximate.", "A shell's centre is the mean energy of the middle 80% of its filled states, over all its element's atoms, and its marks are the means around their 10% and 90% points. Its count includes its share of the bonds, so a formally empty shell has one too.", "Energies are from the Fermi level, and states are counted down to −12 eV, or −17 for Ba 5p. A shell may have gaps between its marks, so its centre is a mean and needn't be a level. Weight in a distant band can pull a mark far out, and the centre too.", "Densities of states are of both spins, and are converged to about 5%, except beside narrow peaks and in dips. Those at the Fermi level are averaged over about 0.1 eV, so beside a steep edge they take in its tail.", "The empty d shell of Ba is projected on for the shares, and not for the counts.", "The d shell of Ba is wide enough to take in part of the neighbours' states, so its weight at the Fermi level can be too high.", "These states are calculated without spin–orbit coupling, which would split Au 5d and Ba 5p."], "caution": "Some of these results are doubtful; see the notes after them.", "values": {"filled_shells": {"Ba 5p": {"electrons_per_atom": 6.0, "centre_eV": -13.65, "lower_mark_eV": -13.7, "upper_mark_eV": -13.6}, "Au 5d": {"electrons_per_atom": 9.8, "centre_eV": -4.88, "lower_mark_eV": -5.2, "upper_mark_eV": -4.3}}, "states_at_the_fermi_level_per_eV_per_atom": 0.45, "mean_states_per_eV_per_atom_in_ranges_from_the_fermi_level": {"−1.5 to 0 eV": 0.45, "−0.3 to 0 eV": 0.52, "0 to 0.3 eV": 0.36, "0 to 1.5 eV": 0.37}, "shares_at_the_fermi_level_percent": {"Ba 5d": 23, "Au 5d": 1, "the rest": 76}, "states_at_the_fermi_level_per_eV_per_atom_of_its_element": {"Ba 5d": 1.35, "Au 5d": 0.05}}, "structure": {"cell": {"a": 5.762, "b": 14.752, "c": 7.838, "beta": 109.54}, "sites": [["Ba", "2a", 0, 0, 0], ["Mg", "2c", 0, 0, 0.5], ["Mg", "4e", 0.25, 0.25, 0], ["Mg", "8j", 0.0999, 0.3923, 0.2321], ["Mg", "8j", 0.1765, 0.1748, 0.361], ["Au", "2d", 0, 0.5, 0.5]], "relaxed_in": "r²SCAN", "starting_structure": "a calculated one from the Alexandria database"}, "ground_state": {"method": "r²SCAN", "program": "our DFT code", "energy_above_hull_meV_per_atom": 31, "magnetic_order": "none"}, "notes_on_the_results": {"notes": ["Within 1.5 eV of the Fermi level the density of states, per eV and atom and averaged over about 0.1 eV, is highest (0.54) at −0.20 eV. Within 1.5 eV of the Fermi level it is lowest (0.28) at +0.85 eV.", "The rest of the states lies in shells that aren't named, such as most elements' outer s, or in no orbital, as between the atoms. At the Fermi level it is so large that the named shells are a poor description. Most metals' empty p shells aren't projected on, so their neighbours' counts and shares take in part of that weight."]}, "run_times": {"this_property": ["Our DFT code, r²SCAN single point with density of states, 2 runs (13 atoms, 245 k-points, 1,521-point k-mesh for the density of states): 67 to 71 s each on 16 vCPUs (AMD EPYC).", "Of these, the runs added for the analysis of the shells (methods run: r²SCAN) used 18 vCPU-minutes.", "Of these, the runs added for the analysis of the Fermi level (methods run: r²SCAN) used 19 vCPU-minutes.", "A calculation may also rest on runs that weren't added for it."]}}